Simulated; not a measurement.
{"material": "Rh₂Si on AlN(000-1)", "family": "contacts to nitride semiconductors", "design": {"semiconductor": "AlN", "face": "(000-1)", "contact": "Rh2Si"}, "name": "Rh₂Si on AlN(000-1)", "semiconductor": "AlN", "semiconductor_face": "(000-1)", "contact": "Rh2Si", "contact_structure": "Co₂Si type", "contact_space_group": "Pnma", "spin": "none, so any magnetic order is left out", "terminating_element": null, "segregated_element": null, "method": "Periodic cells of alternating semiconductor and contact, each with two interfaces and its own orientation of the contact, which takes the strain. The learned potential PET-MAD chose each cell's endings and arrangement. Our DFT code then relaxed all but the semiconductor's middle in r²SCAN (PAW, 480 eV). A barrier joins r²SCAN's Fermi level to the bulk's HSE06 band edges through the electrostatic potential in that middle, with spin–orbit coupling in the valence edge. It is the named face's, and the interface energy is the mean of that face's and the opposite one's. The interface energy is against the bulk semiconductor and the strained contact, whose strain energy is the learned potential's, at the chemical potentials given, which are in the middle of any range that is left free, and against the pure element for any added atoms. That with no reservoir has each cell at the potentials that favour it least, of those that the two crystals allow. A relaxation has settled once its forces are under 0.12 eV/Å and the next step promises under 0.03 eV, or once they are under 0.35 eV/Å and two steps have gained under 0.03 eV.", "check_against_measurements": {"summary": "This method failed its comparison with measurements on such contacts. Against published electron barriers of 13 contacts on GaN and AlN, it was 1.16 eV off (root mean square), though studies of n-type and p-type layers differ by more than that among themselves. Within one study, the difference between two contacts was 1.00 eV off, which is worse than the 0.42 eV of predicting none. AlGaN₂, BN, most compounds and interface energies are unchecked. That comparison came before the search was made to favour stoichiometric faces, and a rerun of most of its cases was still worse than predicting none. The calculated gaps of GaN and AlN are 3.15 and 5.61 eV, against a measured 3.43 (Liu et al., MRS Proceedings) and 6.02 (Physical Review B 82, 075208, 2010). So these values are this method's, and aren't known to be a real contact's.", "properties": {}}, "notes": ["on this polar face the barrier is rough, as the potential's slope in the semiconductor's middle is followed in a straight line to the face", "every interface is clean and at 0 K; the search lets the outer 3 to 4 Å of each crystal mix, which for a reactive metal can take up most or all of the contact, as that may be only 11 Å thick", "the search is short and can miss the lowest arrangement, and the barriers have no image lowering or band bending", "the k-mesh is shifted to leave out the zone's centre, so states at a band's very edge aren't sampled; a negative barrier means that the Fermi level lies in the band, and its size is rough", "VASP supplied the band edges' small steps from the k-mesh to the true extrema, and the spin–orbit shift", "in choosing the cells, any more or less N than a stoichiometric face has was priced at whichever end of the semiconductor's range of chemical potentials favours it least", "the search could add or remove outer atoms, so the element that meets the contact needn't be the one that usually ends this face"], "electron_barrier_eV": 2.49, "hole_barrier_eV": 3.11, "hse06_band_gap_eV": 5.61, "interface_energy_J_per_m2": 2.14, "interface_energy_with_no_reservoir_J_per_m2": 2.65, "values_are": "means over the cells", "cells_without_a_result": 0, "barrier_standard_error_eV": 0.2, "barrier_standard_error_is": "from these cells' scatter", "chemical_potentials_against_the_elements_eV": {"Al": -1.63, "N": -1.63, "Rh": -0.56, "Si": -1.12}, "cells": [{"contact_face": "(100)", "contact_strains_percent": [4.8, -3.4], "area_angstrom2": 58.5, "formula": "Al63N63Rh42Si25", "electron_barrier_eV": 2.3, "hole_barrier_eV": 3.31, "interface_energy_J_per_m2": 2.05, "rough_electron_barrier_at_the_opposite_face_eV": 2.65, "k_mesh": [4, 4, 1], "largest_force_eV_per_angstrom": 0.112, "relaxation_settled": true, "thickest_mixed_layer_angstrom": 0.0, "contact_atoms": 67, "contact_atoms_over_3.6_angstrom_from_the_semiconductors": 49, "structure_from_the_learned_potential": {"lattice_angstrom": [[6.212, 5.38, 0.0], [-7.765, 2.69, 0.0], [2.027, -0.298, 38.324]], "species": ["Si", "Si", "Rh", "Rh", "Rh", "Rh", "Rh", "Rh", "Rh", "Si", "Rh", "Si", "Si", "Si", "Rh", "Rh", "Al", "Al", "Al", "Al", "Al", "Al", "Al", "N", "N", "N", "N", "N", "N", "N", "Al", "Al", "Al", "Al", "Al", "Al", "Al", "N", "N", "N", "N", "N", "N", "N", "Al", "Al", "Al", "Al", "Al", "Al", "Al", "N", "N", "N", "N", "N", "N", "N", "Al", "Al", "Al", "Al", "Al", "Al", "Al", "N", "N", "N", "N", "N", "N", "N", "Al", "Al", "Al", "Al", "Al", "Al", "Al", "N", "N", "N", "N", "N", "N", "N", "Al", "Al", "Al", "Al", "Al", "Al", "Al", "N", "N", "N", "N", "N", "N", "N", "Al", "Al", "Al", "Al", "Al", "Al", "Al", "N", "N", "N", "N", "N", "N", "N", "Al", "Al", "Al", "Al", "Al", "Al", "Al", "N", "N", "N", "N", "N", "N", "N", "Al", "Al", "Al", "Al", "Al", "Al", "Al", "N", "N", "N", "N", "N", "N", "N", "Si", "Si", "Si", "Si", "Si", "Rh", "Rh", "Rh", "Rh", "Rh", "Rh", "Rh", "Rh", "Si", "Si", "Si", "Si", "Rh", "Rh", "Rh", "Rh", "Rh", "Rh", "Rh", "Rh", "Si", "Si", "Si", "Si", "Rh", "Rh", "Rh", "Rh", "Rh", "Rh", "Rh", "Rh", "Si", "Si", "Si", "Si", "Rh", "Rh", "Rh", "Rh", "Rh", "Rh", "Rh", "Rh", "Si", "Si"], "cartesian_positions_angstrom": [[-0.392, 6.583, -15.122], [-3.481, 3.932, -15.005], [2.726, 3.108, -15.014], [-0.344, 0.286, -14.941], [0.959, 4.964, -14.01], [-2.011, 2.301, -13.991], [-5.571, 3.421, -13.77], [-2.59, 5.878, -13.819], [3.486, 5.139, -12.916], [-4.234, 1.597, -12.869], [0.432, 2.568, -12.623], [-1.085, 4.379, -12.794], [-0.477, 0.398, -12.66], [2.833, 2.864, -12.643], [-0.413, 6.711, -12.412], [-3.348, 3.79, -12.082], [3.14, 5.377, -10.374], [-1.465, 2.68, -10.367], [-4.722, 2.639, -10.279], [1.523, 2.682, -10.247], [-0.014, 5.424, -10.244], [-1.496, 8.034, -10.2], [-3.134, 5.4, -10.183], [-3.088, 3.542, -9.754], [-1.526, 0.905, -9.713], [3.084, 3.603, -9.663], [1.584, 6.246, -9.676], [-0.001, 3.627, -9.656], [-6.194, 3.59, -9.622], [-1.589, 6.259, -9.599], [-1.552, 0.902, -7.777], [-3.106, 3.571, -7.766], [1.569, 6.265, -7.753], [3.094, 3.598, -7.743], [-0.005, 3.597, -7.737], [-6.205, 3.591, -7.72], [-1.558, 6.274, -7.694], [-1.558, 2.692, -7.192], [-3.121, 5.361, -7.189], [-4.648, 2.682, -7.185], [3.119, 5.383, -7.175], [-0.005, 0.007, -7.172], [1.547, 2.698, -7.169], [0.009, 5.386, -7.166], [-4.654, 2.686, -5.265], [-3.112, 5.372, -5.264], [-1.554, 2.69, -5.269], [0.006, 5.38, -5.257], [-0.003, 0.005, -5.261], [1.552, 2.693, -5.26], [3.112, 5.382, -5.265], [-6.209, 3.585, -4.691], [3.106, 3.587, -4.688], [-3.106, 3.583, -4.686], [-1.558, 6.274, -4.694], [-1.552, 0.9, -4.684], [-0.003, 3.586, -4.687], [1.557, 6.275, -4.685], [-6.212, 3.586, -2.781], [3.106, 3.586, -2.781], [-3.106, 3.586, -2.781], [-1.553, 6.276, -2.781], [-1.553, 0.897, -2.781], [0.0, 3.586, -2.781], [1.553, 6.276, -2.781], [-4.659, 2.69, -2.193], [-3.106, 5.38, -2.193], [-1.553, 2.69, -2.193], [0.0, 5.38, -2.193], [0.0, 0.0, -2.193], [1.553, 2.69, -2.193], [3.106, 5.38, -2.193], [-4.659, 2.69, -0.294], [-3.106, 5.38, -0.294], [-1.553, 2.69, -0.294], [0.0, 5.38, -0.294], [0.0, 0.0, -0.294], [1.553, 2.69, -0.294], [3.106, 5.38, -0.294], [-6.212, 3.586, 0.294], [3.106, 3.586, 0.294], [-3.106, 3.586, 0.294], [-1.553, 6.276, 0.294], [-1.553, 0.897, 0.294], [0.0, 3.586, 0.294], [1.553, 6.276, 0.294], [-6.212, 3.586, 2.193], [3.106, 3.586, 2.193], [-3.106, 3.586, 2.193], [-1.553, 6.276, 2.193], [-1.553, 0.897, 2.193], [0.0, 3.586, 2.193], [1.553, 6.276, 2.193], [-4.659, 2.69, 2.781], [-3.106, 5.38, 2.781], [-1.553, 2.69, 2.781], [0.0, 5.38, 2.781], [0.0, 0.0, 2.781], [1.553, 2.69, 2.781], [3.106, 5.38, 2.781], [-4.657, 2.692, 4.675], [-3.105, 5.379, 4.676], [-1.555, 2.69, 4.667], [0.003, 5.379, 4.672], [0.005, 0.004, 4.674], [1.554, 2.688, 4.669], [3.104, 5.378, 4.666], [-6.208, 3.591, 5.292], [3.101, 3.587, 5.283], [-3.103, 3.584, 5.286], [-1.55, 6.278, 5.274], [-1.558, 0.896, 5.274], [-0.001, 3.581, 5.279], [1.556, 6.276, 5.282], [-1.558, 0.897, 7.152], [-1.557, 6.287, 7.155], [0.0, 3.571, 7.158], [1.563, 6.288, 7.165], [-6.201, 3.592, 7.189], [3.097, 3.581, 7.166], [-3.108, 3.58, 7.178], [-0.015, 0.017, 7.76], [0.008, 5.369, 7.751], [-4.651, 2.684, 7.804], [-3.107, 5.386, 7.752], [-1.545, 2.676, 7.802], [3.11, 5.371, 7.8], [1.544, 2.704, 7.823], [0.032, 0.071, 9.632], [0.025, 5.374, 9.595], [-1.612, 2.695, 9.689], [-3.089, 5.329, 9.626], [-4.648, 2.753, 9.736], [3.102, 5.338, 9.67], [1.521, 2.637, 9.724], [-1.529, 6.316, 10.114], [-3.083, 3.618, 10.267], [-6.22, 3.577, 10.257], [1.566, 6.249, 10.259], [-1.59, 0.869, 10.35], [3.11, 3.532, 10.282], [-0.036, 3.61, 10.346], [-1.4, 6.446, 11.844], [1.514, 6.429, 12.032], [3.286, 3.266, 12.031], [-0.426, 3.686, 12.097], [-1.733, 0.87, 12.142], [-6.172, 2.794, 12.446], [-2.665, 4.622, 12.563], [-3.243, 2.29, 13.417], [2.702, 4.958, 13.388], [-0.227, 1.935, 13.496], [-0.089, 5.484, 13.553], [5.372, 4.585, 13.752], [2.562, 2.197, 14.011], [-2.016, 1.027, 14.928], [1.061, 3.786, 14.85], [-5.992, 2.586, 14.76], [-2.92, 5.172, 14.895], [1.678, 6.279, 15.527], [-1.337, 3.558, 15.397], [3.595, 4.146, 16.034], [0.528, 1.394, 16.094], [-4.124, 3.538, 16.275], [-1.07, 6.329, 16.177], [-2.247, 1.438, 17.154], [0.882, 4.12, 17.121], [5.47, 5.07, 17.535], [2.358, 2.354, 17.528], [1.622, 6.382, 17.842], [-1.494, 3.704, 17.723], [-6.118, 2.725, 18.198], [-3.019, 5.438, 18.145], [3.013, 4.772, 18.809], [-0.118, 2.123, 18.848], [-3.475, 2.89, 19.125], [-0.417, 5.522, 19.088], [5.599, 4.913, 19.866], [2.489, 2.233, 19.869], [-2.12, 1.292, 20.26], [0.959, 3.971, 20.22], [-6.006, 2.649, 20.523], [-2.918, 5.317, 20.504], [1.733, 6.243, 20.791], [-1.391, 3.547, 20.905], [3.46, 4.28, 21.506], [0.353, 1.531, 21.559], [-4.004, 3.438, 21.798], [-0.846, 6.109, 21.746], [-2.271, 1.423, 22.698], [0.865, 4.067, 22.61], [5.518, 5.051, 22.847], [2.392, 2.313, 23.075]]}, "structure_relaxed_in_r2scan": {"lattice_angstrom": [[6.212, 5.38, 0.0], [-7.765, 2.69, 0.0], [2.083, -0.173, 38.297]], "species": ["Si", "Si", "Rh", "Rh", "Rh", "Rh", "Rh", "Rh", "Rh", "Si", "Rh", "Si", "Si", "Si", "Rh", "Rh", "Al", "Al", "Al", "Al", "Al", "Al", "Al", "N", "N", "N", "N", "N", "N", "N", "Al", "Al", "Al", "Al", "Al", "Al", "Al", "N", "N", "N", "N", "N", "N", "N", "Al", "Al", "Al", "Al", "Al", "Al", "Al", "N", "N", "N", "N", "N", "N", "N", "Al", "Al", "Al", "Al", "Al", "Al", "Al", "N", "N", "N", "N", "N", "N", "N", "Al", "Al", "Al", "Al", "Al", "Al", "Al", "N", "N", "N", "N", "N", "N", "N", "Al", "Al", "Al", "Al", "Al", "Al", "Al", "N", "N", "N", "N", "N", "N", "N", "Al", "Al", "Al", "Al", "Al", "Al", "Al", "N", "N", "N", "N", "N", "N", "N", "Al", "Al", "Al", "Al", "Al", "Al", "Al", "N", "N", "N", "N", "N", "N", "N", "Al", "Al", "Al", "Al", "Al", "Al", "Al", "N", "N", "N", "N", "N", "N", "N", "Si", "Si", "Si", "Si", "Si", "Rh", "Rh", "Rh", "Rh", "Rh", "Rh", "Rh", "Rh", "Si", "Si", "Si", "Si", "Rh", "Rh", "Rh", "Rh", "Rh", "Rh", "Rh", "Rh", "Si", "Si", "Si", "Si", "Rh", "Rh", "Rh", "Rh", "Rh", "Rh", "Rh", "Rh", "Si", "Si", "Si", "Si", "Rh", "Rh", "Rh", "Rh", "Rh", "Rh", "Rh", "Rh", "Si", "Si"], "cartesian_positions_angstrom": [[-0.389, 6.561, -15.126], [-3.494, 3.916, -14.972], [2.687, 3.069, -15.026], [-0.359, 0.245, -14.907], [0.955, 4.957, -13.988], [-2.01, 2.297, -13.926], [-5.528, 3.396, -13.732], [-2.64, 5.854, -13.763], [3.482, 5.138, -12.926], [-4.243, 1.583, -12.9], [0.464, 2.535, -12.654], [-1.082, 4.355, -12.843], [-0.506, 0.408, -12.648], [2.855, 2.842, -12.682], [-0.444, 6.714, -12.44], [-3.348, 3.789, -12.042], [3.139, 5.373, -10.393], [-1.455, 2.682, -10.367], [-4.722, 2.639, -10.283], [1.508, 2.68, -10.289], [-0.025, 5.447, -10.279], [-1.491, 8.027, -10.221], [-3.133, 5.397, -10.177], [-3.084, 3.537, -9.726], [-1.523, 0.902, -9.71], [3.077, 3.598, -9.666], [1.586, 6.246, -9.674], [-0.002, 3.647, -9.656], [-6.196, 3.591, -9.621], [-1.596, 6.262, -9.581], [-1.551, 0.902, -7.795], [-3.104, 3.57, -7.786], [1.569, 6.265, -7.774], [3.091, 3.598, -7.766], [-0.004, 3.604, -7.763], [-6.206, 3.594, -7.738], [-1.559, 6.275, -7.708], [-1.555, 2.693, -7.184], [-3.124, 5.362, -7.179], [-4.649, 2.683, -7.178], [3.12, 5.383, -7.169], [-0.004, 0.01, -7.163], [1.545, 2.7, -7.164], [0.009, 5.39, -7.156], [-4.654, 2.687, -5.274], [-3.114, 5.373, -5.272], [-1.554, 2.69, -5.278], [0.005, 5.382, -5.263], [-0.004, 0.007, -5.267], [1.551, 2.694, -5.268], [3.112, 5.383, -5.272], [-6.208, 3.586, -4.683], [3.105, 3.589, -4.68], [-3.105, 3.584, -4.68], [-1.558, 6.276, -4.686], [-1.552, 0.902, -4.677], [-0.003, 3.588, -4.679], [1.557, 6.277, -4.677], [-6.212, 3.586, -2.781], [3.106, 3.586, -2.781], [-3.106, 3.586, -2.781], [-1.553, 6.276, -2.781], [-1.553, 0.897, -2.781], [0.0, 3.586, -2.781], [1.553, 6.276, -2.781], [-4.659, 2.69, -2.193], [-3.106, 5.38, -2.193], [-1.553, 2.69, -2.193], [0.0, 5.38, -2.193], [0.0, 0.0, -2.193], [1.553, 2.69, -2.193], [3.106, 5.38, -2.193], [-4.659, 2.69, -0.294], [-3.106, 5.38, -0.294], [-1.553, 2.69, -0.294], [0.0, 5.38, -0.294], [0.0, 0.0, -0.294], [1.553, 2.69, -0.294], [3.106, 5.38, -0.294], [-6.212, 3.586, 0.294], [3.106, 3.586, 0.294], [-3.106, 3.586, 0.294], [-1.553, 6.276, 0.294], [-1.553, 0.897, 0.294], [0.0, 3.586, 0.294], [1.553, 6.276, 0.294], [-6.212, 3.586, 2.193], [3.106, 3.586, 2.193], [-3.106, 3.586, 2.193], [-1.553, 6.276, 2.193], [-1.553, 0.897, 2.193], [0.0, 3.586, 2.193], [1.553, 6.276, 2.193], [-4.659, 2.69, 2.781], [-3.106, 5.38, 2.781], [-1.553, 2.69, 2.781], [0.0, 5.38, 2.781], [0.0, 0.0, 2.781], [1.553, 2.69, 2.781], [3.106, 5.38, 2.781], [-4.66, 2.682, 4.692], [-3.11, 5.363, 4.686], [-1.562, 2.678, 4.679], [-0.002, 5.366, 4.676], [-0.0, -0.008, 4.68], [1.549, 2.677, 4.675], [3.1, 5.363, 4.67], [-6.217, 3.582, 5.28], [3.097, 3.574, 5.275], [-3.104, 3.572, 5.29], [-1.554, 6.264, 5.262], [-1.565, 0.879, 5.26], [-0.004, 3.57, 5.266], [1.553, 6.256, 5.268], [-1.565, 0.866, 7.147], [-1.566, 6.263, 7.153], [-0.002, 3.552, 7.157], [1.553, 6.255, 7.162], [-6.214, 3.574, 7.192], [3.092, 3.561, 7.172], [-3.109, 3.556, 7.213], [-0.024, -0.014, 7.733], [-0.008, 5.348, 7.744], [-4.674, 2.649, 7.741], [-3.114, 5.376, 7.743], [-1.53, 2.637, 7.765], [3.103, 5.347, 7.794], [1.538, 2.689, 7.81], [0.03, 0.026, 9.615], [0.003, 5.364, 9.606], [-1.609, 2.648, 9.665], [-3.103, 5.29, 9.641], [-4.662, 2.712, 9.673], [3.102, 5.308, 9.688], [1.503, 2.622, 9.735], [-1.553, 6.29, 10.144], [-3.1, 3.549, 10.094], [-6.221, 3.546, 10.173], [1.56, 6.227, 10.225], [-1.563, 0.823, 10.322], [3.097, 3.495, 10.299], [-0.073, 3.606, 10.336], [-1.419, 6.521, 11.89], [1.552, 6.47, 12.006], [3.277, 3.262, 12.066], [-0.489, 3.774, 12.089], [-1.61, 0.839, 12.135], [-6.165, 2.829, 12.386], [-2.624, 4.842, 12.848], [-3.049, 2.356, 13.169], [2.807, 5.038, 13.354], [-0.142, 2.06, 13.426], [-0.008, 5.537, 13.513], [5.555, 4.762, 13.958], [2.602, 2.264, 14.098], [-1.984, 1.207, 14.883], [1.144, 3.909, 14.881], [-6.015, 2.698, 14.737], [-2.868, 5.373, 15.127], [1.739, 6.437, 15.471], [-1.292, 3.64, 15.336], [3.511, 4.317, 16.034], [0.5, 1.516, 16.045], [-4.063, 3.603, 16.292], [-0.916, 6.337, 16.281], [-2.213, 1.518, 17.127], [0.885, 4.203, 17.141], [5.528, 5.167, 17.513], [2.387, 2.448, 17.499], [1.632, 6.484, 17.798], [-1.488, 3.808, 17.675], [-6.09, 2.863, 18.162], [-3.009, 5.576, 18.053], [3.01, 4.879, 18.816], [-0.134, 2.22, 18.864], [-3.426, 3.003, 19.085], [-0.41, 5.627, 19.081], [5.626, 5.02, 19.863], [2.535, 2.348, 19.843], [-2.099, 1.399, 20.25], [0.973, 4.07, 20.217], [-5.99, 2.751, 20.481], [-2.888, 5.423, 20.443], [1.758, 6.356, 20.774], [-1.372, 3.662, 20.924], [3.478, 4.383, 21.507], [0.415, 1.641, 21.584], [-4.001, 3.515, 21.773], [-0.809, 6.213, 21.737], [-2.217, 1.532, 22.69], [0.884, 4.191, 22.623], [5.549, 5.138, 22.777], [2.413, 2.422, 22.961]]}}, {"contact_face": "(001)", "contact_strains_percent": [5.6, -1.4], "area_angstrom2": 66.8, "formula": "Al72N72Rh56Si31", "electron_barrier_eV": 2.69, "hole_barrier_eV": 2.92, "interface_energy_J_per_m2": 2.23, "rough_electron_barrier_at_the_opposite_face_eV": 2.87, "k_mesh": [6, 2, 1], "largest_force_eV_per_angstrom": 0.023, "relaxation_settled": true, "thickest_mixed_layer_angstrom": 0.0, "contact_atoms": 87, "contact_atoms_over_3.6_angstrom_from_the_semiconductors": 66, "structure_from_the_learned_potential": {"lattice_angstrom": [[4.659, 2.69, 0.0], [-6.212, 10.759, 0.0], [2.417, -0.001, 40.548]], "species": ["Rh", "Rh", "Rh", "Si", "Si", "Si", "Rh", "Rh", "Rh", "Rh", "Rh", "Rh", "Si", "Si", "Si", "Rh", "Rh", "Rh", "Al", "Al", "Al", "Al", "Al", "Al", "Al", "Al", "N", "N", "N", "N", "N", "N", "N", "N", "Al", "Al", "Al", "Al", "Al", "Al", "Al", "Al", "N", "N", "N", "N", "N", "N", "N", "N", "Al", "Al", "Al", "Al", "Al", "Al", "Al", "Al", "N", "N", "N", "N", "N", "N", "N", "N", "Al", "Al", "Al", "Al", "Al", "Al", "Al", "Al", "N", "N", "N", "N", "N", "N", "N", "N", "Al", "Al", "Al", "Al", "Al", "Al", "Al", "Al", "N", "N", "N", "N", "N", "N", "N", "N", "Al", "Al", "Al", "Al", "Al", "Al", "Al", "Al", "N", "N", "N", "N", "N", "N", "N", "N", "Al", "Al", "Al", "Al", "Al", "Al", "Al", "Al", "N", "N", "N", "N", "N", "N", "N", "N", "Al", "Al", "Al", "Al", "Al", "Al", "Al", "Al", "N", "N", "N", "N", "N", "N", "N", "N", "Al", "Al", "Al", "Al", "Al", "Al", "Al", "Al", "N", "N", "N", "N", "N", "N", "N", "N", "Si", "Si", "Si", "Rh", "Si", "Rh", "Rh", "Rh", "Rh", "Si", "Si", "Si", "Rh", "Rh", "Rh", "Rh", "Rh", "Rh", "Si", "Si", "Si", "Rh", "Rh", "Rh", "Rh", "Rh", "Rh", "Si", "Si", "Si", "Rh", "Rh", "Rh", "Rh", "Rh", "Rh", "Si", "Si", "Si", "Rh", "Rh", "Rh", "Rh", "Rh", "Rh", "Si", "Si", "Si", "Rh", "Rh", "Rh", "Rh", "Rh", "Rh", "Si", "Si", "Si", "Rh", "Rh", "Rh", "Rh", "Rh", "Rh", "Si", "Si", "Si", "Rh", "Rh", "Rh"], "cartesian_positions_angstrom": [[0.853, 1.051, -14.919], [-3.327, 8.29, -14.92], [-1.215, 4.687, -14.877], [-3.233, 10.691, -14.222], [0.998, 3.518, -14.187], [-1.117, 7.179, -14.192], [-1.27, 11.822, -14.134], [2.995, 4.716, -14.005], [0.917, 8.308, -14.008], [0.527, 5.685, -12.926], [2.538, 2.053, -12.883], [-1.616, 9.243, -12.885], [-0.09, 0.618, -12.812], [-4.172, 7.684, -12.815], [-2.131, 4.152, -12.761], [-4.336, 10.047, -12.277], [-0.042, 3.091, -12.101], [-2.005, 6.488, -12.105], [0.023, 5.391, -10.425], [-1.579, 8.186, -10.317], [1.645, 2.606, -10.316], [-6.166, 10.748, -10.246], [-4.645, 8.112, -10.247], [-3.123, 10.748, -10.219], [3.08, 5.347, -10.203], [1.513, 8.062, -10.206], [-1.537, 6.301, -9.764], [0.032, 3.586, -9.764], [1.542, 6.269, -9.678], [-1.562, 11.65, -9.662], [3.123, 3.568, -9.666], [-0.007, 8.988, -9.668], [-4.654, 11.653, -9.581], [-3.105, 8.968, -9.582], [-1.548, 6.29, -7.794], [0.015, 3.584, -7.794], [1.545, 6.272, -7.754], [3.11, 3.572, -7.743], [-0.01, 8.976, -7.744], [-1.557, 11.653, -7.73], [1.553, 0.896, -7.697], [-3.106, 8.966, -7.698], [-0.01, 5.373, -7.216], [-3.098, 5.385, -7.214], [-1.544, 2.693, -7.214], [1.547, 2.702, -7.171], [-1.544, 8.057, -7.171], [-1.558, 13.443, -7.156], [-0.007, 10.756, -7.156], [-3.101, 10.761, -7.141], [-4.66, 8.067, -5.252], [-3.102, 10.76, -5.244], [1.558, 8.071, -5.281], [-1.547, 8.061, -5.261], [3.11, 5.382, -5.281], [-0.004, 5.376, -5.282], [-0.002, -0.002, -5.252], [1.549, 2.698, -5.26], [-1.551, 11.656, -4.674], [1.551, 0.902, -4.684], [0.005, 8.96, -4.689], [-3.102, 8.96, -4.684], [1.551, 6.274, -4.708], [-1.552, 6.269, -4.69], [3.104, 3.593, -4.689], [-0.005, 3.59, -4.69], [-1.553, 11.656, -2.781], [1.553, 0.897, -2.781], [0.0, 8.966, -2.781], [-3.106, 8.966, -2.781], [1.553, 6.276, -2.781], [-1.553, 6.276, -2.781], [3.106, 3.586, -2.781], [0.0, 3.586, -2.781], [-4.659, 8.069, -2.193], [-3.106, 10.759, -2.193], [1.553, 8.069, -2.193], [-1.553, 8.069, -2.193], [3.106, 5.38, -2.193], [0.0, 5.38, -2.193], [0.0, 0.0, -2.193], [1.553, 2.69, -2.193], [-4.659, 8.069, -0.294], [-3.106, 10.759, -0.294], [1.553, 8.069, -0.294], [-1.553, 8.069, -0.294], [3.106, 5.38, -0.294], [0.0, 5.38, -0.294], [0.0, 0.0, -0.294], [1.553, 2.69, -0.294], [-1.553, 11.656, 0.294], [1.553, 0.897, 0.294], [0.0, 8.966, 0.294], [-3.106, 8.966, 0.294], [1.553, 6.276, 0.294], [-1.553, 6.276, 0.294], [3.106, 3.586, 0.294], [0.0, 3.586, 0.294], [-1.553, 11.656, 2.193], [1.553, 0.897, 2.193], [0.0, 8.966, 2.193], [-3.106, 8.966, 2.193], [1.553, 6.276, 2.193], [-1.553, 6.276, 2.193], [3.106, 3.586, 2.193], [0.0, 3.586, 2.193], [-4.659, 8.069, 2.781], [-3.106, 10.759, 2.781], [1.553, 8.069, 2.781], [-1.553, 8.069, 2.781], [3.106, 5.38, 2.781], [0.0, 5.38, 2.781], [0.0, 0.0, 2.781], [1.553, 2.69, 2.781], [-4.658, 8.068, 4.675], [-3.107, 10.76, 4.672], [1.559, 8.07, 4.684], [-1.55, 8.066, 4.671], [3.107, 5.381, 4.672], [-0.001, 5.38, 4.682], [0.001, 0.001, 4.672], [1.551, 2.691, 4.684], [-1.555, 11.655, 5.275], [1.551, 0.891, 5.28], [-0.004, 8.964, 5.272], [-3.102, 8.967, 5.269], [1.556, 6.273, 5.276], [-1.55, 6.282, 5.293], [3.111, 3.589, 5.273], [-0.006, 3.585, 5.283], [-3.09, 8.971, 7.151], [-0.006, 8.957, 7.159], [-1.56, 11.657, 7.16], [3.11, 3.592, 7.16], [1.552, 6.268, 7.168], [1.546, 0.895, 7.174], [-0.005, 3.587, 7.183], [-1.545, 6.284, 7.2], [1.568, 2.695, 7.732], [-4.645, 8.078, 7.735], [1.545, 8.065, 7.748], [0.012, 5.374, 7.783], [-3.108, 10.754, 7.781], [-1.563, 13.434, 7.795], [3.094, 5.373, 7.808], [-1.562, 8.092, 7.821], [-4.607, 8.016, 9.582], [1.543, 2.688, 9.61], [-3.1, 5.434, 9.625], [-3.166, 10.789, 9.661], [-6.176, 10.756, 9.687], [-0.006, 5.337, 9.694], [-1.532, 2.716, 9.713], [-1.513, 8.078, 9.75], [-1.54, 6.274, 10.153], [1.533, 0.938, 10.204], [-1.532, 11.567, 10.228], [0.033, 3.544, 10.227], [0.031, 8.986, 10.252], [3.098, 3.558, 10.304], [1.516, 6.315, 10.296], [-3.146, 9.015, 10.35], [-1.217, 11.158, 11.898], [1.475, 6.848, 11.993], [3.388, 3.675, 12.054], [0.733, 2.12, 12.072], [-3.517, 9.005, 12.115], [-1.434, 5.69, 12.173], [0.448, 9.417, 12.467], [-5.836, 10.279, 13.243], [-1.665, 3.018, 13.327], [0.341, 4.22, 13.38], [-3.932, 11.634, 13.419], [-2.014, 7.47, 13.486], [-2.098, 10.037, 13.612], [0.404, 6.584, 14.012], [2.444, 3.132, 14.104], [-4.12, 8.632, 14.733], [-2.045, 5.345, 14.812], [0.155, 1.688, 14.901], [2.577, 5.49, 15.631], [0.52, 9.057, 15.417], [-1.539, 12.639, 15.586], [0.516, 4.332, 15.765], [-1.506, 7.951, 15.682], [-3.571, 11.414, 15.72], [3.09, 3.371, 16.826], [0.99, 6.969, 16.794], [-1.118, 10.516, 16.774], [1.059, 2.187, 16.998], [-1.077, 5.815, 16.958], [-3.163, 9.316, 16.899], [-1.159, 3.339, 17.716], [-3.24, 6.921, 17.623], [-5.29, 10.473, 17.695], [1.179, 4.677, 18.462], [-0.891, 8.253, 18.431], [-2.97, 11.84, 18.443], [3.345, 3.534, 19.176], [1.276, 7.119, 19.151], [-0.791, 10.702, 19.113], [0.729, 2.019, 19.332], [-1.346, 5.611, 19.316], [-3.405, 9.184, 19.286], [2.876, 5.653, 20.431], [0.811, 9.24, 20.389], [-1.263, 12.819, 20.411], [0.257, 4.144, 20.578], [-1.807, 7.731, 20.561], [-3.874, 11.3, 20.566], [2.436, 2.999, 21.292], [0.361, 6.597, 21.279], [-1.7, 10.173, 21.254], [0.105, 1.657, 22.059], [-1.966, 5.25, 22.052], [-4.019, 8.835, 22.013], [2.594, 5.486, 22.776], [0.53, 9.059, 22.743], [-1.557, 12.668, 22.758], [0.551, 4.308, 22.923], [-1.522, 7.888, 22.917], [-3.597, 11.473, 22.92], [3.041, 3.37, 24.018], [0.985, 6.934, 24.011], [-1.053, 10.552, 23.96], [1.008, 2.191, 24.192], [-1.052, 5.76, 24.189], [-3.108, 9.364, 24.133], [-1.141, 3.328, 24.896], [-3.219, 6.858, 24.886], [-5.335, 10.523, 24.892]]}, "structure_relaxed_in_r2scan": {"lattice_angstrom": [[4.659, 2.69, 0.0], [-6.212, 10.759, 0.0], [2.406, 0.022, 40.569]], "species": ["Rh", "Rh", "Rh", "Si", "Si", "Si", "Rh", "Rh", "Rh", "Rh", "Rh", "Rh", "Si", "Si", "Si", "Rh", "Rh", "Rh", "Al", "Al", "Al", "Al", "Al", "Al", "Al", "Al", "N", "N", "N", "N", "N", "N", "N", "N", "Al", "Al", "Al", "Al", "Al", "Al", "Al", "Al", "N", "N", "N", "N", "N", "N", "N", "N", "Al", "Al", "Al", "Al", "Al", "Al", "Al", "Al", "N", "N", "N", "N", "N", "N", "N", "N", "Al", "Al", "Al", "Al", "Al", "Al", "Al", "Al", "N", "N", "N", "N", "N", "N", "N", "N", "Al", "Al", "Al", "Al", "Al", "Al", "Al", "Al", "N", "N", "N", "N", "N", "N", "N", "N", "Al", "Al", "Al", "Al", "Al", "Al", "Al", "Al", "N", "N", "N", "N", "N", "N", "N", "N", "Al", "Al", "Al", "Al", "Al", "Al", "Al", "Al", "N", "N", "N", "N", "N", "N", "N", "N", "Al", "Al", "Al", "Al", "Al", "Al", "Al", "Al", "N", "N", "N", "N", "N", "N", "N", "N", "Al", "Al", "Al", "Al", "Al", "Al", "Al", "Al", "N", "N", "N", "N", "N", "N", "N", "N", "Si", "Si", "Si", "Rh", "Si", "Rh", "Rh", "Rh", "Rh", "Si", "Si", "Si", "Rh", "Rh", "Rh", "Rh", "Rh", "Rh", "Si", "Si", "Si", "Rh", "Rh", "Rh", "Rh", "Rh", "Rh", "Si", "Si", "Si", "Rh", "Rh", "Rh", "Rh", "Rh", "Rh", "Si", "Si", "Si", "Rh", "Rh", "Rh", "Rh", "Rh", "Rh", "Si", "Si", "Si", "Rh", "Rh", "Rh", "Rh", "Rh", "Rh", "Si", "Si", "Si", "Rh", "Rh", "Rh", "Rh", "Rh", "Rh", "Si", "Si", "Si", "Rh", "Rh", "Rh"], "cartesian_positions_angstrom": [[0.849, 1.043, -14.92], [-3.335, 8.286, -14.919], [-1.231, 4.677, -14.894], [-3.24, 10.684, -14.212], [0.952, 3.498, -14.181], [-1.159, 7.15, -14.185], [-1.289, 11.811, -14.147], [2.954, 4.688, -14.028], [0.871, 8.286, -14.027], [0.485, 5.66, -12.954], [2.522, 2.055, -12.88], [-1.622, 9.23, -12.88], [-0.13, 0.602, -12.835], [-4.205, 7.658, -12.834], [-2.182, 4.121, -12.794], [-4.357, 10.039, -12.306], [-0.098, 3.049, -12.129], [-2.068, 6.46, -12.132], [0.03, 5.397, -10.448], [-1.578, 8.185, -10.351], [1.641, 2.611, -10.351], [-6.17, 10.76, -10.254], [-4.639, 8.105, -10.254], [-3.129, 10.746, -10.27], [3.094, 5.352, -10.195], [1.523, 8.073, -10.196], [-1.529, 6.305, -9.741], [0.037, 3.593, -9.74], [1.552, 6.276, -9.67], [-1.566, 11.649, -9.676], [3.118, 3.569, -9.656], [-0.01, 8.985, -9.657], [-4.653, 11.656, -9.586], [-3.103, 8.971, -9.586], [-1.544, 6.291, -7.807], [0.018, 3.588, -7.806], [1.548, 6.274, -7.768], [3.107, 3.573, -7.756], [-0.011, 8.974, -7.757], [-1.559, 11.653, -7.76], [1.555, 0.897, -7.72], [-3.104, 8.968, -7.72], [-0.006, 5.376, -7.198], [-3.098, 5.387, -7.2], [-1.543, 2.694, -7.2], [1.548, 2.701, -7.159], [-1.546, 8.06, -7.16], [-1.557, 13.442, -7.156], [-0.008, 10.76, -7.156], [-3.101, 10.762, -7.139], [-4.662, 8.069, -5.262], [-3.102, 10.761, -5.254], [1.558, 8.072, -5.285], [-1.549, 8.063, -5.266], [3.11, 5.383, -5.285], [-0.004, 5.378, -5.286], [-0.002, -0.002, -5.262], [1.549, 2.697, -5.266], [-1.551, 11.657, -4.668], [1.551, 0.901, -4.677], [0.005, 8.963, -4.681], [-3.103, 8.963, -4.677], [1.552, 6.276, -4.696], [-1.552, 6.271, -4.682], [3.105, 3.592, -4.681], [-0.004, 3.59, -4.681], [-1.553, 11.656, -2.781], [1.553, 0.897, -2.781], [0.0, 8.966, -2.781], [-3.106, 8.966, -2.781], [1.553, 6.276, -2.781], [-1.553, 6.276, -2.781], [3.106, 3.586, -2.781], [0.0, 3.586, -2.781], [-4.659, 8.069, -2.193], [-3.106, 10.759, -2.193], [1.553, 8.069, -2.193], [-1.553, 8.069, -2.193], [3.106, 5.38, -2.193], [0.0, 5.38, -2.193], [0.0, 0.0, -2.193], [1.553, 2.69, -2.193], [-4.659, 8.069, -0.294], [-3.106, 10.759, -0.294], [1.553, 8.069, -0.294], [-1.553, 8.069, -0.294], [3.106, 5.38, -0.294], [0.0, 5.38, -0.294], [0.0, 0.0, -0.294], [1.553, 2.69, -0.294], [-1.553, 11.656, 0.294], [1.553, 0.897, 0.294], [0.0, 8.966, 0.294], [-3.106, 8.966, 0.294], [1.553, 6.276, 0.294], [-1.553, 6.276, 0.294], [3.106, 3.586, 0.294], [0.0, 3.586, 0.294], [-1.553, 11.656, 2.193], [1.553, 0.897, 2.193], [0.0, 8.966, 2.193], [-3.106, 8.966, 2.193], [1.553, 6.276, 2.193], [-1.553, 6.276, 2.193], [3.106, 3.586, 2.193], [0.0, 3.586, 2.193], [-4.659, 8.069, 2.781], [-3.106, 10.759, 2.781], [1.553, 8.069, 2.781], [-1.553, 8.069, 2.781], [3.106, 5.38, 2.781], [0.0, 5.38, 2.781], [0.0, 0.0, 2.781], [1.553, 2.69, 2.781], [-4.658, 8.066, 4.68], [-3.106, 10.758, 4.675], [1.56, 8.067, 4.688], [-1.55, 8.062, 4.676], [3.109, 5.379, 4.676], [-0.0, 5.376, 4.686], [0.002, -0.002, 4.675], [1.553, 2.688, 4.689], [-1.555, 11.654, 5.27], [1.554, 0.888, 5.273], [-0.003, 8.962, 5.264], [-3.1, 8.966, 5.262], [1.557, 6.269, 5.266], [-1.547, 6.278, 5.287], [3.115, 3.587, 5.265], [-0.003, 3.581, 5.277], [-3.088, 8.965, 7.152], [-0.005, 8.951, 7.16], [-1.556, 11.654, 7.164], [3.115, 3.59, 7.16], [1.552, 6.261, 7.165], [1.551, 0.888, 7.174], [-0.002, 3.582, 7.185], [-1.542, 6.275, 7.205], [1.575, 2.688, 7.714], [-4.643, 8.072, 7.722], [1.546, 8.057, 7.728], [0.017, 5.365, 7.768], [-3.105, 10.75, 7.771], [-1.558, 13.434, 7.784], [3.095, 5.37, 7.792], [-1.56, 8.084, 7.796], [-4.609, 8.007, 9.581], [1.556, 2.685, 9.597], [-3.104, 5.425, 9.62], [-3.156, 10.785, 9.664], [-6.173, 10.765, 9.693], [-0.005, 5.328, 9.698], [-1.536, 2.716, 9.71], [-1.511, 8.061, 9.738], [-1.539, 6.255, 10.121], [1.542, 0.941, 10.202], [-1.524, 11.576, 10.206], [0.04, 3.527, 10.193], [0.028, 8.978, 10.22], [3.1, 3.564, 10.272], [1.513, 6.314, 10.276], [-3.135, 9.001, 10.314], [-1.215, 11.236, 11.899], [1.474, 6.82, 11.989], [3.338, 3.682, 12.046], [0.69, 2.146, 12.038], [-3.46, 8.958, 12.089], [-1.48, 5.715, 12.191], [0.398, 9.455, 12.429], [-5.877, 10.327, 13.25], [-1.669, 3.03, 13.311], [0.295, 4.268, 13.4], [-3.992, 11.665, 13.427], [-2.094, 7.439, 13.55], [-2.153, 10.106, 13.567], [0.382, 6.629, 13.997], [2.39, 3.15, 14.085], [-4.124, 8.622, 14.692], [-2.05, 5.34, 14.844], [0.121, 1.702, 14.898], [2.542, 5.498, 15.632], [0.507, 9.066, 15.425], [-1.582, 12.679, 15.606], [0.483, 4.353, 15.773], [-1.518, 7.97, 15.7], [-3.605, 11.426, 15.718], [3.062, 3.392, 16.832], [0.965, 6.996, 16.806], [-1.128, 10.56, 16.764], [1.031, 2.219, 16.989], [-1.089, 5.844, 16.974], [-3.181, 9.336, 16.893], [-1.165, 3.374, 17.722], [-3.256, 6.954, 17.634], [-5.289, 10.513, 17.705], [1.174, 4.711, 18.467], [-0.89, 8.284, 18.442], [-2.968, 11.874, 18.437], [3.343, 3.56, 19.184], [1.264, 7.148, 19.16], [-0.793, 10.729, 19.113], [0.725, 2.052, 19.334], [-1.362, 5.645, 19.328], [-3.406, 9.218, 19.298], [2.863, 5.676, 20.434], [0.801, 9.268, 20.402], [-1.27, 12.841, 20.413], [0.238, 4.167, 20.578], [-1.823, 7.761, 20.565], [-3.886, 11.326, 20.563], [2.416, 3.011, 21.299], [0.339, 6.615, 21.289], [-1.72, 10.197, 21.266], [0.087, 1.678, 22.062], [-1.981, 5.268, 22.058], [-4.041, 8.854, 22.03], [2.59, 5.511, 22.787], [0.518, 9.088, 22.759], [-1.564, 12.688, 22.768], [0.556, 4.34, 22.916], [-1.527, 7.918, 22.914], [-3.598, 11.501, 22.914], [3.033, 3.385, 24.025], [0.973, 6.959, 24.017], [-1.065, 10.572, 23.982], [1.005, 2.216, 24.206], [-1.056, 5.789, 24.207], [-3.112, 9.39, 24.153], [-1.138, 3.358, 24.885], [-3.218, 6.888, 24.886], [-5.331, 10.551, 24.886]]}}], "notes_on_the_results": {"notes": ["the search could add or remove atoms at the chemical potentials given, as if from a reservoir, and the interface energy includes what that gained; had the two crystals been their only source, with pure elements left over, the same cells would give 2.65 J/m², or less if those elements reacted in turn"]}, "run_times": ["structure search with the learned potential PET-MAD, 2 runs (193 to 231 atoms): 902 to 1,180 s each on 16 vCPUs (AMD EPYC, Intel Xeon).", "r²SCAN relaxation in our DFT code, 2 runs (193 to 231 atoms): 399 to 663 s each on 16 vCPUs (Intel Xeon).", "r²SCAN single point in our DFT code (193 atoms): 1,330 s on 16 vCPUs (Intel Xeon).", "r²SCAN single point in our DFT code (231 atoms): 359 s on 16 vCPUs (Intel Xeon)."]}